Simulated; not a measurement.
{"formula": "Fe2TaGa", "space_group": "Fm-3m", "property": "magnetocrystalline anisotropy and orbital moments", "method": {"name": "r²SCAN with spin–orbit coupling, in the projected form, by second variation, summed by tetrahedra", "program": "dft", "known_error": "On 20 ferromagnetic metals in our tests, given their measured structures and orders, it had the measured easy direction for 16 and the anisotropy constant within a factor of two for 10, but another order can reverse its sign. r²SCAN has no unique form for spins that can tilt. On 60 random magnets with small cells, in the DFT code but with smearing, older PAW data and coarser k-meshes, the spin–orbit part in its multicollinear form, which we trust less, differed from the projected form's by a median of 21%, and had the other sign for 6. In the projected form, second variation came within 10% of self-consistent runs for 56 of the 58 of those that had both."}, "notes": ["With so heavy an element, second variation can be a third off a self-consistent result.", "The anisotropy is for 0 K, and includes the dipolar energy. We haven't tested the orbital moments against measurements.", "The remaining notes are on the crystal's structure and ground state.", "r²SCAN puts the magnetic metals Cr, Fe and Co too low in energy beside many of their compounds, so one that has been made can seem unstable, most of all where that element is among its competing phases.", "r²SCAN can give a metal moments that are too large, or that the real one lacks, and can choose the wrong order."], "caution": "The crystal's structure or ground state is in some doubt; see the notes after the results.", "structure": {"cell": {"a": 5.972}, "sites": [["Fe", "8c", 0.25, 0.25, 0.25], ["Ta", "4a", 0, 0, 0], ["Ga", "4b", 0.5, 0.5, 0.5]], "relaxed_in": "r²SCAN", "starting_structure": "a calculated one from the Open Quantum Materials Database"}, "values": {"anisotropy_constant_MJ_per_m3": 2.33, "anisotropy_energy_meV_per_magnetic_atom": 0.39, "easy_axis": "c", "direction_is_clear_of_the_k_point_error": true, "orbital_moments_μB": {"spins along c": {"Fe": 0.08}, "spins along a": {"Fe": 0.049}}}, "ground_state": {"method": "r²SCAN", "program": "dft", "energy_above_hull_meV_per_atom": 56, "magnetic_order": "antiferromagnetic"}, "notes_on_the_results": {"notes": ["In the calculated order, spins are opposed in 1/3 of the Fe–Fe pairs at 2.99 Å and in 2/3 at 4.22 Å. The real crystal's pattern can be another.", "Spin–orbit coupling is added to the collinear state by second variation. In r²SCAN the spin moments within atomic spheres are Fe ±2.00 μB.", "The easy axis is c. Spins at right angles to it, along a, cost 0.387 meV per magnetic atom more, so K = 2.33 MJ/m³, to within about 0.08 from the k-points and how they are summed. The order has less symmetry than the crystal, and this is for the domain whose spins are reversed by the shortest step along [011] and kept by that along [110].", "In meV per magnetic atom, the energy along a less that along c is made of +0.40 from spin–orbit coupling in second variation with smearing, +0.03 from removing the smearing and −0.04 from the dipolar fields between the atoms (without a sample's shape). Half the change in each element's spin–orbit energy is Fe +0.22, Ta +0.18, Ga +0.03. That splits what two elements cause together equally between them, and would add up to the first part if second order were exact.", "Orbital moments are means over a site's atoms, projected on orthogonalised (Löwdin) atomic orbitals, in second variation, and positive where parallel to the atom's spin.", "The dipolar part is summed over the spin density of the run without spin–orbit coupling. It leaves out each atom's field on itself, taking an atom to be all the points that lie nearest to it.", "In its projected form, r²SCAN sees the spin density only along the direction that is being tested, so a tilt of the spins away from that direction has no exchange field.", "The finest k-mesh has 3,456 points. The directions' energies are summed on it by tetrahedra, which have no smearing but converge more slowly with the k-mesh. The density, the spin and orbital moments and the elements' shares have a Gaussian smearing of 0.1 eV. The PAW data and the cutoff, of 561 eV, are the defaults of the DFT code.", "The remaining notes are on the crystal's structure and ground state.", "In its magnetic order, a distortion strains the crystal by up to 1.1%, which is averaged out in the structure that is given."]}, "run_times": {"this_property": ["r²SCAN single point (8 atoms, 432 k-points, spin-polarised): 28 s on 4 vCPUs (Intel Xeon).", "NumPy and SciPy, dipolar sum over the spin density: 4 s on 4 vCPUs (Intel Xeon).", "r²SCAN single point with force-theorem magnetic anisotropy, continued from the converged state (8 atoms, 432 k-points, 3,456-point k-mesh for the non-self-consistent bands, spin-polarised): 3.3 min on 4 vCPUs (Intel Xeon).", "Together these used 15 vCPU-minutes."]}}